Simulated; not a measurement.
{"formula": "AgGaOS", "space_group": "P2_1/c", "property": "band gap", "method": {"name": "HSE06, without phonons or spin–orbit coupling, but for the values that name the coupling", "program": "dft", "known_error": "In our tests on 80 compounds of Cu or Ag, HSE06 missed the measured gap by 0.35 eV on average, and was usually too narrow."}, "notes": ["HSE06's band edges were sought on its k-mesh, at points where the ground state's bands lie at or near their edges, and where its own levels pointed to a narrower gap. So a place that symmetry doesn't fix is usually taken from those bands, and is only rough.", "Coordinates of k are in the reciprocal axes of the conventional cell."], "caution": "The crystal's structure or ground state is in some doubt; see the notes after the results.", "values": {"band_gap_eV": 1.92, "gap_type": "indirect", "valence_top_at": "near k = (0.4, 0.31, −0.31)", "conduction_bottom_at": "Γ", "least_direct_gap_eV": 2.07, "least_direct_gap_at": "Γ", "band_gap_with_spin_orbit_eV": 1.91}, "structure": {"cell": {"a": 9.218, "b": 5.508, "c": 5.834, "beta": 98.09}, "sites": [["Ag", "4e", 0.0398, 0.2183, 0.3365], ["Ga", "4e", 0.3992, 0.0887, 0.3128], ["O", "4e", 0.4578, 0.1626, 0.6294], ["S", "4e", 0.1906, 0.5384, 0.6181]], "relaxed_in": "r²SCAN", "starting_structure": "a calculated one from the Open Quantum Materials Database"}, "ground_state": {"method": "r²SCAN", "program": "dft", "energy_above_hull_meV_per_atom": 103, "band_gap_eV": 1.26, "magnetic_order": "none"}, "notes_on_the_results": {"notes": ["The gap with spin–orbit coupling is HSE06's, less the 0.01 eV that the coupling takes from the gap in r²SCAN on this structure.", "The remaining notes are on the crystal's structure and ground state.", "The crystal's relaxation began in space group P2_1 with 16 atoms in the primitive cell, and ended within 0.03 Å of the higher symmetry of space group P2_1/c.", "Started from a learned potential's guess instead, DFT relaxes the crystal into another form, with space group P2_1/c and 18.66 Å³ per atom, which is 7 meV per atom lower, and which the energy above the hull doesn't count."]}, "run_times": {"this_property": ["HSE06 single point with band energies (16 atoms, 48 k-points, bands at 3 k-points): 33 s on 16 vCPUs (AMD EPYC).", "r²SCAN+SOC single point with band energies (16 atoms, 36 k-points, with a search for the band edges over many further k-points): 23 s on 16 vCPUs (AMD EPYC).", "Together these used 15 vCPU-minutes.", "Of these, the runs added for a study of the band edges with spin–orbit coupling (methods run: r²SCAN+SOC) used 6.1 vCPU-minutes.", "A calculation may also rest on runs that weren't added for it."]}}